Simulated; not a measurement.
{"formula": "Y6PdBr10", "space_group": "P-1", "property": "electronic permittivity and Born charges", "method": {"name": "HSE06 perturbation theory, with the ions held, on the structure from r²SCAN+rVV10", "program": "dft", "known_error": "In our tests of HSE06 on 19 crystals without moments, the electronic permittivity was typically 2% from the measured one, and at worst 35% too low."}, "notes": ["The structure's stability wasn't tested in HSE06."], "caution": "Some of these results are doubtful; see the notes after them.", "values": {"electronic_permittivity": null, "refractive_index": null, "principal_refractive_indices": null, "birefringence": null, "reflectance_below_the_gap": null, "electronic_polarisability_Å3_per_formula_unit": null, "electronic_permittivity_tensor": null, "born_charges_e": null}, "structure": {"cell": {"a": 7.213, "b": 9.058, "c": 9.062, "alpha": 108.76, "beta": 97.17, "gamma": 106.13}, "sites": [["Y", "2i", 0.0227, 0.6912, 0.9009], ["Y", "2i", 0.1254, 0.0423, 0.7455], ["Y", "2i", 0.3742, 0.1437, 0.1847], ["Pd", "1a", 0, 0, 0], ["Br", "2i", 0.0898, 0.371, 0.8206], ["Br", "2i", 0.2016, 0.7288, 0.637], ["Br", "2i", 0.2673, 0.084, 0.4645], ["Br", "2i", 0.373, 0.4702, 0.2781], ["Br", "2i", 0.4479, 0.8182, 0.0881]], "relaxed_in": "r²SCAN+rVV10", "starting_structure": "a calculated one from the Materials Project"}, "ground_state": {"method": "r²SCAN+rVV10", "program": "dft", "energy_above_hull_meV_per_atom": 14, "magnetic_order": "none"}, "notes_on_the_results": {"notes": ["The numbers that follow are only as calculated, and are too unsure to count as results. The response to a field didn't converge with the k-points of our usual mesh, and no finer one was run.", "Electronic permittivity ε∞, with the ions held: principal values of 5.21, 6.12 and 6.52, with a mean of 5.95. Well below the gap and above the vibrations, the mean gives a refractive index of 2.439, and the birefringence is 0.271.", "Born charges in e, as means over directions, with their range over an element's sites: Y +2.55 to +2.96, Pd −3.41, Br −1.49 to −1.09.", "Where the gap without exact exchange is narrow or closed, as it is here, HSE06's electronic permittivity can be far off.", "The remaining notes are on the crystal's structure and ground state.", "In r²SCAN+rVV10, a gap as narrow as this crystal's is often half the real one, or less."]}, "run_times": {"this_property": ["HSE06 single point (17 atoms, 18 k-points): 40 s on 16 vCPUs (Intel Xeon).", "HSE06 DFPT permittivity and Born charges with their ground state (17 atoms, 18 k-points): 23 min on 32 vCPUs (Intel Xeon).", "Together these used 13 vCPU-hours."]}}